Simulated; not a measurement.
{"formula": "SrAgSb", "space_group": "P6_3/mmc", "property": "effective masses", "method": {"name": "r²SCAN+rVV10 without spin–orbit coupling or phonons, as the bare bands' conductivity masses, averaged over each edge's carriers at 300 K", "program": "The DFT code and BoltzTraP2 26.3.1", "known_error": "In our tests against HSE06 with spin–orbit coupling, r²SCAN's mean masses were 8% off for the electrons of 12 semiconductors and 13% off for the holes of nine, which were mostly too light."}, "notes": ["A carrier's mass is the harmonic mean over directions.", "The distance to the next band is the least at one k-point, among the states within 0.1 eV of the edge.", "Spin–orbit coupling on its heavy atoms can change the masses markedly.", "Spin–orbit coupling splits a degenerate valence top, and can make the holes' density-of-states mass lighter.", "The remaining notes are on the crystal's structure and ground state.", "With spin–orbit coupling a gap in r²SCAN+rVV10 is usually too narrow, so it needn't be nearer the real one than the gap without."], "caution": "The crystal's structure or ground state is in some doubt; see the notes after the results.", "structure": {"cell": {"a": 4.762, "c": 8.557}, "sites": [["Sr", "2a", 0, 0, 0], ["Ag", "2c", "1/3", "2/3", 0.25], ["Sb", "2d", "1/3", "2/3", 0.75]], "relaxed_in": "r²SCAN+rVV10", "starting_structure": "a calculated one from the Open Quantum Materials Database"}, "values": {"electron_mass_mₑ": 0.28, "electron_masses_by_direction_mₑ": {"in the ab plane": 0.2, "along c": 1.1}, "electron_density_of_states_mass_mₑ": 1.0, "effective_density_of_conduction_states_at_300_K_per_cm3": 2.5e+19, "conduction_bottom_at": "M", "distance_to_the_next_conduction_band_eV": 0.38, "hole_mass_mₑ": 0.15, "hole_masses_by_direction_mₑ": {"in the ab plane": 0.11, "along c": 0.59}, "hole_density_of_states_mass_mₑ": 0.28, "effective_density_of_valence_states_at_300_K_per_cm3": 3.8e+18, "valence_top_at": "Γ", "distance_to_the_next_valence_band_eV": 0.0}, "ground_state": {"method": "r²SCAN+rVV10", "program": "dft", "energy_above_hull_meV_per_atom": 0, "magnetic_order": "none"}, "notes_on_the_results": {"notes": ["Two bands meet at the valence top, to within 5 meV.", "The remaining notes are on the crystal's structure and ground state.", "The crystal's relaxation began in space group Pnma with 12 atoms in the primitive cell, and ended within 0.03 Å of the higher symmetry of space group P6_3/mmc.", "Learned potentials relaxed some other structures of this formula and put them higher, and DFT didn't calculate them, so one may still be lower.", "In r²SCAN+rVV10, a gap as narrow as this crystal's is often half the real one, or less."]}, "run_times": {"this_property": ["r²SCAN+rVV10 single point with band energies, 2 runs (6 atoms, 196 k-points): 11 s (bands at 136 k-points) and 12 s (bands at 36 k-points) on 4 vCPUs (AMD EPYC).", "r²SCAN+rVV10 single point with band energies, 4 runs (6 atoms, 196 k-points): from 7 s (bands at 221 k-points) to 9 s (bands at 320 k-points) on 16 vCPUs (AMD EPYC), summing to 32 s.", "BoltzTraP2, band interpolation and Boltzmann transport (6 atoms, 4 bands, 598 irreducible k-points): 37 s on 4 vCPUs (Intel Xeon).", "Together these used 13 vCPU-minutes."]}}